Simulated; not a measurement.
{"material": "amorphous Zr₂Al₂O₇", "defect": "Mg in place of Al", "method": "These results are calculated by density functional theory, in the hybrid HSE06 unless a key names another functional. The film is modelled by 6 periodic cells, with no surface, which were chosen from 8 for a low energy and a wide gap. First the learned potential PET-MAD-S 1.6 quenched them from the melt at about 60 K/ps, with springs to keep hot anions from pairing. r²SCAN then aged each by keeping whichever of over 100 local disturbances lowered it, and r²SCAN+rVV10 relaxed it to zero stress. Plain r²SCAN then relaxed its atoms once more. Each site is a random Al atom of a cell. The film only relaxes about the defect, and isn't melted or annealed with it, so an impurity that was there during growth may be bonded otherwise. Our plane-wave PAW DFT code relaxed each charge at fixed volume and spin, first in r²SCAN (500 eV) from distorted starts and from the neighbouring charges' structures, and then in HSE06 (450 eV) from the best of those, at Γ. Spin–orbit coupling and zero-point motion are left out. Charged cells have Kumagai and Oba's correction, and vertical levels that of Gake et al., both in our own code, with the film's dielectric constants from perturbation theory in r²SCAN, at Γ in one to three of its cells.", "known_error": "In our tests, mostly on vacancies, H and main-group guests in oxides and nitrides, a site's thermodynamic level in HSE06 moved by 0.05 eV in VASP at the same structures (root mean square), by 0.2 in a cell four times as large, and by 0.2 with 60% more starts, which moved a mean of six sites by 0.1. Most hardly moved, and a few by 1 eV or more. Those starts moved HSE06's vertical levels by 0.4 eV, and formation energies in both HSE06 and r²SCAN by 0.2, apart from two sites in Si₃N₄. Where we compared them, HSE06's gaps of such cells lay from about 1.5 eV under measured ones (SiO₂ and AlN) to about 1 over (Nb₂O₅), so whether a level near an edge is in a real film's gap isn't settled.", "check_against_measurements": "In HSE06, eleven vertical levels in amorphous oxides were 0.9 eV from measured absorption, photoemission and detrapping energies (root mean square), which misses our bar of 0.6, though an absorption also has the attraction that these leave out. The error in a change was 1.2 eV, against 2.1 for predicting none. HSE06's thermodynamic levels in two silicate glasses failed against redox potentials in melts: under 80% of pairs were in order, and changes were worse than predicting none. A melt compensates each charge and these cells don't, and the errors follow the defect's charge, by about 1 eV for each unit.", "definitions": "A level is the Fermi level at which two relaxed charges are equal in energy, whatever barrier lies between them. A vertical level keeps the atoms of its first charge, and has no attraction between electron and hole. Each method's edges are its own highest filled and lowest empty levels of the same cell with nothing added. They can be tail states, and they and the film's own traps can lie on the miscoordinated atoms that a fast quench leaves. U is the level at which a charge gains an electron less that at which it loses one. It is given only at sites where every carrier is on or beside the defect, and the spin on the Mg changes in both steps with no bond between anions made or broken, so its mean needn't be the difference of the mean levels. A carrier counts as spread if under about half of it lies in a sphere of 15 atoms' volume. So small a cell can't hold a shallow, hydrogen-like state. A state with no unpaired electron is spin-restricted. Each method has its own state of each charge, which is the lowest that it found, except that one with a spread carrier has to be 0.7 eV lower to count, and one with a carrier trapped elsewhere 0.5 eV. Charges that weren't tried can be lower, as the film itself can trap further carriers. A bond is any contact within 0.45 Å of the covalent radii's sum that no third atom bridges at over 80°. Formation energies have the Fermi level at the method's own valence edge, and exchange atoms with hcp Mg and fcc Al. They leave out what the glass itself gained, where undoing the defect shows a gain. If the Mg held all the change, its formal valence would be the charge plus 3.", "charges_tried": ["0", "−1"], "sites": 6, "levels": [{"charges": "0/−1", "above_valence_edge_in_hse06_ev": {"mean": 1.02, "standard_deviation": 0.11, "sites": 6}, "below_conduction_edge_in_hse06_ev": {"mean": 4.25, "standard_deviation": 0.29, "sites": 6}, "above_valence_edge_by_site_in_hse06_ev": [0.89, 0.99, 1.08, 0.9, 1.1, 1.15], "above_valence_edge_where_all_carriers_are_on_or_beside_the_defect_in_hse06_ev": {"mean": 1.01, "standard_deviation": 0.12, "sites": 5}, "above_valence_edge_in_r2scan_ev": {"mean": 0.32, "standard_deviation": 0.11, "sites": 6}, "notes_on_hse06": ["At 5 of the 6 sites the spin changes on the atoms beside the Mg, and hardly on the Mg itself.", "At 1 of the 6 sites a carrier lies mainly on the film's atoms beyond the defect's first neighbours at charge 0, in a trap that the film has anyway or that the defect made."]}], "vertical_levels": [{"from_charge": "0", "to_charge": "−1", "above_valence_edge_in_hse06_ev": {"mean": 2.73, "standard_deviation": 0.24, "sites": 5}, "below_conduction_edge_in_hse06_ev": {"mean": 2.59, "standard_deviation": 0.37, "sites": 5}, "above_valence_edge_by_site_in_hse06_ev": [2.48, 2.54, null, 2.74, 2.78, 3.09], "notes_on_hse06": ["At 1 of the 6 sites there is no value, as a carrier lay away from the defect, the orbital nearest the gap wasn't the defect's, the changed state wasn't found on it, or a calculation failed. The mean leaves such sites out."]}], "states_in_hse06": [{"charge": "0", "sites_by_where_its_carriers_lie": {"on or beside the defect": 5, "some trapped elsewhere in the film": 1}, "sites_where_it_is_the_lowest_of_the_charges_tried_somewhere_in_the_gap": 6, "sites_by_unpaired_electrons": {"1": 6}, "sites_by_element_with_most_spin": {"O": 6}, "the_guests_spin_and_bonds_are_of": "the 5 of these sites with no carrier elsewhere", "spin_on_the_added_Mg_where_the_state_has_unpaired_electrons": {"mean": 0.0, "standard_deviation": 0.0, "sites": 5}, "bonds_of_the_added_Mg": {"O": {"mean_number": 5.6, "mean_length_angstrom": 2.07}}, "formation_energy_in_r2scan_ev": {"mean": 3.23, "standard_deviation": 0.39, "sites": 6}}, {"charge": "−1", "sites_where_it_is_the_lowest_of_the_charges_tried_somewhere_in_the_gap": 6, "sites_by_unpaired_electrons": {"0": 6}, "bonds_of_the_added_Mg": {"O": {"mean_number": 5.2, "mean_length_angstrom": 2.03}}, "formation_energy_in_r2scan_ev": {"mean": 3.55, "standard_deviation": 0.45, "sites": 6}}], "film": {"cells": 6, "atoms_in_a_cell": {"Al": 20, "O": 70, "Zr": 20}, "atoms_of_all_its_cells_by_number_of_bonds_in_r2scan": {"Al": {"4": 47, "5": 56, "6": 17}, "O": {"2": 7, "3": 295, "4": 111, "5": 7}, "Zr": {"5": 6, "6": 38, "7": 58, "8": 18}}, "density_in_r2scan_rvv10_g_per_cm3": 4.6, "static_dielectric_constant_in_r2scan": 15.85, "electronic_dielectric_constant_in_r2scan": 3.96, "gap_in_hse06_ev": 5.27, "gap_in_r2scan_ev": 4.08, "cells_found_to_trap_one_hole_stably_with_nothing_added_in_hse06": "6 of 6", "level_of_that_hole_above_valence_edge_in_hse06_ev": {"mean": 0.92, "standard_deviation": 0.11, "sites": 6}, "cells_found_to_trap_one_electron_stably_with_nothing_added_in_hse06": "6 of 6", "level_of_that_electron_above_valence_edge_in_hse06_ev": {"mean": 4.69, "standard_deviation": 0.18, "sites": 6}}, "run_times": ["a batch of r²SCAN relaxations in our DFT code, 53 runs (110 atoms): 10 to 474 s each on 16 vCPUs (AMD EPYC, Intel Xeon).", "a batch of HSE06 relaxations in our DFT code, 25 runs (110 atoms): 35 to 968 s each on 16 vCPUs (AMD EPYC, Intel Xeon).", "a batch of HSE06 single points in our DFT code, 5 runs (110 atoms): 29 to 40 s each on 16 vCPUs (AMD EPYC)."]}